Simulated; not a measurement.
{"formula": "CoRh4Ga3", "space_group": "Pmmm", "property": "Bader charges", "method": {"name": "r²SCAN, with Bader's analysis of the density", "program": "our DFT code", "known_error": "In our tests on over 100 crystals, our DFT code's and VASP's mean charges of an element differed by 0.01 e in the median, and by about 0.3 e at most, in perchlorates, where our DFT code's match a calculation with all the electrons."}, "notes": ["A Bader charge is not an oxidation state: in a salt it's usually smaller, and in an alloy it also counts how the atoms share the space.", "Our own script averages the atoms' charges, and gives any maximum of the density on a bond between two like atoms of a non-metal or metalloid to those atoms.", "Electrons between the atoms, as in an electride, count as an atom's unless the density has a maximum there.", "The remaining notes are on the crystal's structure and ground state.", "r²SCAN puts the magnetic metals Cr, Fe and Co too low in energy beside many of their compounds, so one that has been made can seem unstable, most of all where that element is among its competing phases.", "r²SCAN can give a metal moments that are too large, or that the real one lacks, and can choose the wrong order."], "values": {"mean_charges_e": {"Co": 0.47, "Rh": -0.62, "Ga": 0.67}, "mean_basin_volumes_Å3": {"Co": 10.5, "Rh": 16.1, "Ga": 10.7}}, "structure": {"cell": {"a": 2.995, "b": 4.213, "c": 8.462}, "sites": [["Co", "1a", 0, 0, 0], ["Rh", "1f", 0.5, 0.5, 0], ["Rh", "1h", 0.5, 0.5, 0.5], ["Rh", "2s", 0.5, 0, 0.2557], ["Ga", "1c", 0, 0, 0.5], ["Ga", "2r", 0, 0.5, 0.2417]], "relaxed_in": "r²SCAN", "starting_structure": "a calculated one from the Alexandria database"}, "ground_state": {"method": "r²SCAN", "program": "our DFT code", "energy_above_hull_meV_per_atom": 16, "magnetic_order": "antiferromagnetic"}, "run_times": {"this_property": ["Our DFT code, r²SCAN single point with Bader charges (16 atoms, 420 k-points, spin-polarised): 64 s on 16 vCPUs (Intel Xeon)."]}}